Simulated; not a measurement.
{"material": "ScPd on 4H-SiC(000-1)", "family": "contacts to silicon carbide", "design": {"semiconductor": "4H-SiC", "face": "(000-1)", "contact": "ScPd"}, "name": "ScPd on 4H-SiC(000-1)", "semiconductor": "4H-SiC", "semiconductor_face": "(000-1)", "contact": "ScPd", "contact_structure": "relaxed from COD 1523179", "contact_space_group": "Pm-3m", "spin": "none, so any magnetic order is left out", "terminating_element": null, "segregated_element": null, "method": "Periodic cells of alternating semiconductor and contact, each with two interfaces and its own orientation of the contact, which takes the strain. The learned potential PET-MAD chose each cell's endings and arrangement. Our DFT code then relaxed all but the semiconductor's middle in r²SCAN (PAW, 480 eV). A barrier joins r²SCAN's Fermi level to the bulk's HSE06 band edges through the electrostatic potential in that middle, with spin–orbit coupling in the valence edge. It is the named face's, and the interface energy is the mean of that face's and the opposite one's. The interface energy is against the bulk semiconductor and the strained contact, whose strain energy is the learned potential's, at the chemical potentials given, which are in the middle of any range that is left free, and against the pure element for any added atoms. That with no reservoir has each cell at the potentials that favour it least, of those that the two crystals allow. A relaxation has settled once its forces are under 0.12 eV/Å and the next step promises under 0.03 eV, or once they are under 0.35 eV/Å and two steps have gained under 0.03 eV.", "check_against_measurements": {"summary": "This method failed its comparison with measurements on such contacts. Against 8 published barriers of cleanly laid or reacted contacts on bare 6H-SiC, it was 0.39 eV off (root mean square), and 0.18 eV too high on average. Seven more, on oxygen-covered 3C-SiC, were 0.71 eV too low. Over all 15, the difference between two contacts was 0.51 eV off, which is worse than the 0.41 eV of predicting none, and had the right sign in only 12 of 23 pairs that differ by 0.2 eV or more. Most compounds, and interface energies, are unchecked. The calculated gaps are 0.11 to 0.14 eV under the measured ones in Hara's thesis (Kyoto University). So these values are this method's, and aren't known to be a real contact's.", "properties": {}}, "notes": ["on this polar face the barrier is rough, as the potential's slope in the semiconductor's middle is followed in a straight line to the face", "every interface is clean and at 0 K; the search lets the outer 3 to 4 Å of each crystal mix, which for a reactive metal can take up most or all of the contact, as that may be only 11 Å thick", "the search is short and can miss the lowest arrangement, and the barriers have no image lowering or band bending", "the k-mesh is shifted to leave out the zone's centre, so states at a band's very edge aren't sampled; a negative barrier means that the Fermi level lies in the band, and its size is rough", "VASP supplied the band edges' small steps from the k-mesh to the true extrema, and the spin–orbit shift", "the search could add or remove outer atoms, so the element that meets the contact needn't be the one that usually ends this face"], "caution": "Some of these results are doubtful; see the notes after them.", "electron_barrier_eV": 1.57, "hole_barrier_eV": 1.56, "hse06_band_gap_eV": 3.14, "interface_energy_J_per_m2": 1.52, "interface_energy_with_no_reservoir_J_per_m2": 2.09, "values_are": "means over the cells", "cells_without_a_result": 0, "barrier_standard_error_eV": 0.27, "barrier_standard_error_is": "from the 0.27 eV by which such a contact's cells usually scatter", "chemical_potentials_against_the_elements_eV": {"Si": -0.36, "C": -0.36, "Sc": -0.93, "Pd": -0.93}, "cells": [{"contact_face": "(111)", "contact_strains_percent": [0.9, 0.9], "area_angstrom2": 57.4, "formula": "C56Pd20Sc19Si65", "electron_barrier_eV": 1.57, "hole_barrier_eV": 1.56, "interface_energy_J_per_m2": 1.52, "rough_electron_barrier_at_the_opposite_face_eV": 1.13, "k_mesh": [4, 4, 1], "largest_force_eV_per_angstrom": 0.055, "relaxation_settled": true, "thickest_mixed_layer_angstrom": 2.3, "contact_atoms": 39, "contact_atoms_over_3.6_angstrom_from_the_semiconductors": 20, "structure_from_the_learned_potential": {"lattice_angstrom": [[6.152, 5.327, 0.0], [-7.689, 2.664, 0.0], [-2.349, 0.383, 35.227]], "species": ["Sc", "Sc", "Sc", "Pd", "Pd", "Pd", "Sc", "Sc", "Sc", "Si", "Pd", "Pd", "Si", "Si", "Si", "Si", "Si", "Si", "Si", "Si", "C", "C", "C", "C", "C", "C", "C", "Si", "Si", "Si", "Si", "Si", "Si", "Si", "C", "C", "C", "C", "C", "C", "C", "Si", "Si", "Si", "Si", "Si", "Si", "Si", "C", "C", "C", "C", "C", "C", "C", "Si", "Si", "Si", "Si", "Si", "Si", "Si", "C", "C", "C", "C", "C", "C", "C", "Si", "Si", "Si", "Si", "Si", "Si", "Si", "C", "C", "C", "C", "C", "C", "C", "Si", "Si", "Si", "Si", "Si", "Si", "Si", "C", "C", "C", "C", "C", "C", "C", "Si", "Si", "Si", "Si", "Si", "Si", "Si", "C", "C", "C", "C", "C", "C", "C", "Si", "Si", "Si", "Si", "Si", "Si", "Si", "C", "C", "C", "C", "C", "C", "C", "Sc", "Si", "Si", "Si", "Si", "Si", "Pd", "Si", "Pd", "Pd", "Si", "Sc", "Sc", "Sc", "Pd", "Pd", "Pd", "Sc", "Sc", "Sc", "Pd", "Pd", "Pd", "Sc", "Sc", "Sc", "Pd", "Pd", "Pd", "Sc", "Sc", "Sc", "Pd", "Pd", "Pd"], "cartesian_positions_angstrom": [[2.829, 6.191, -15.265], [1.297, 1.798, -15.038], [-1.766, 5.476, -15.053], [-1.329, 2.679, -14.644], [0.46, 7.25, -14.488], [3.06, 3.697, -14.165], [-3.387, 3.289, -12.947], [-1.242, 0.643, -12.75], [0.105, 3.844, -12.689], [-2.829, 5.852, -12.634], [2.07, 5.934, -12.592], [-6.13, 3.898, -12.406], [-0.587, 6.691, -12.463], [-1.544, 2.669, -10.555], [3.015, 5.325, -10.456], [1.567, 2.611, -10.411], [-4.639, 2.669, -10.395], [-3.064, 5.367, -10.364], [-1.45, 7.939, -10.326], [-0.009, 5.427, -10.324], [-1.524, 0.865, -9.909], [0.005, 3.574, -9.896], [-3.067, 3.555, -9.84], [3.062, 3.559, -9.786], [1.54, 6.243, -9.698], [-6.137, 3.544, -9.662], [-1.552, 6.208, -9.646], [-1.534, 0.886, -7.927], [-0.002, 3.558, -7.92], [-3.071, 3.549, -7.902], [3.07, 3.558, -7.882], [1.537, 6.223, -7.832], [-6.14, 3.55, -7.812], [-1.542, 6.217, -7.798], [-0.01, 1.786, -7.285], [-3.06, 1.778, -7.278], [-1.536, 4.424, -7.263], [1.528, 4.433, -7.265], [4.599, 4.456, -7.256], [-4.595, 4.447, -7.254], [0.002, 7.104, -7.209], [-0.006, 1.782, -5.363], [1.533, 4.435, -5.356], [-4.604, 4.444, -5.351], [4.606, 4.45, -5.351], [-3.068, 1.778, -5.36], [-1.537, 4.432, -5.354], [0.002, 7.105, -5.328], [-6.152, 3.56, -4.728], [3.074, 3.554, -4.726], [-3.074, 3.549, -4.725], [-1.544, 6.214, -4.727], [-1.536, 0.894, -4.726], [-0.001, 3.551, -4.726], [1.545, 6.213, -4.727], [-6.152, 3.552, -2.832], [3.076, 3.552, -2.832], [-3.076, 3.552, -2.832], [-1.538, 6.215, -2.832], [-1.538, 0.888, -2.832], [0.0, 3.552, -2.832], [1.538, 6.215, -2.832], [-4.614, 2.664, -2.209], [-3.076, 5.327, -2.209], [-1.538, 2.664, -2.209], [0.0, 5.327, -2.209], [0.0, 0.0, -2.209], [1.538, 2.664, -2.209], [3.076, 5.327, -2.209], [-4.614, 2.664, -0.315], [-3.076, 5.327, -0.315], [-1.538, 2.664, -0.315], [0.0, 5.327, -0.315], [0.0, 0.0, -0.315], [1.538, 2.664, -0.315], [3.076, 5.327, -0.315], [-6.152, 3.552, 0.315], [3.076, 3.552, 0.315], [-3.076, 3.552, 0.315], [-1.538, 6.215, 0.315], [-1.538, 0.888, 0.315], [0.0, 3.552, 0.315], [1.538, 6.215, 0.315], [-6.152, 3.552, 2.203], [3.076, 3.552, 2.203], [-3.076, 3.552, 2.203], [-1.538, 6.215, 2.203], [-1.538, 0.888, 2.203], [0.0, 3.552, 2.203], [1.538, 6.215, 2.203], [0.0, 1.776, 2.826], [1.538, 4.44, 2.826], [-4.614, 4.44, 2.826], [4.614, 4.44, 2.826], [-3.076, 1.776, 2.826], [-1.538, 4.44, 2.826], [0.0, 7.103, 2.826], [0.006, 1.772, 4.721], [1.547, 4.424, 4.719], [-4.61, 4.444, 4.729], [4.606, 4.44, 4.729], [-3.077, 1.777, 4.719], [-1.537, 4.443, 4.721], [-0.008, 7.107, 4.708], [-6.147, 3.548, 5.35], [3.082, 3.549, 5.392], [-3.065, 3.552, 5.355], [-1.542, 6.22, 5.361], [-1.535, 0.897, 5.357], [-0.003, 3.548, 5.359], [1.524, 6.203, 5.305], [1.511, 6.199, 7.168], [-0.007, 3.544, 7.24], [-3.101, 3.555, 7.245], [-1.551, 6.218, 7.251], [-1.547, 0.871, 7.248], [-6.097, 3.517, 7.247], [3.08, 3.605, 7.33], [-4.591, 2.619, 7.831], [1.546, 2.651, 7.844], [3.05, 5.378, 7.858], [0.014, 0.008, 7.854], [-0.023, 5.326, 7.873], [-3.069, 5.322, 7.903], [-1.543, 2.654, 7.934], [-3.431, 1.583, 9.425], [1.304, 2.438, 9.68], [0.038, 0.351, 9.711], [-2.759, 5.071, 9.768], [-0.324, 5.328, 9.783], [-1.193, 3.062, 9.839], [-4.606, 5.27, 11.257], [-5.867, 3.153, 11.318], [-1.325, 1.319, 11.486], [1.082, 6.242, 11.49], [3.106, 4.923, 11.699], [-1.897, 6.69, 11.886], [0.537, 3.674, 12.132], [-3.18, 3.203, 12.356], [1.492, 1.45, 13.512], [2.996, 6.021, 13.746], [-1.493, 4.819, 13.812], [3.509, 3.169, 14.247], [0.479, 6.712, 14.305], [-1.007, 2.096, 14.491], [-3.63, 3.163, 15.265], [-2.081, 7.451, 15.275], [0.996, 3.979, 15.34], [3.011, 5.717, 16.361], [-1.562, 4.86, 16.393], [-6.145, 4.003, 16.287], [-4.184, 5.753, 17.258], [-0.996, 2.182, 17.3], [0.496, 6.608, 17.128], [-3.601, 3.116, 18.052], [-2.072, 7.525, 18.072], [0.987, 3.934, 18.261], [3.101, 5.766, 19.115], [-1.601, 4.857, 19.262], [-6.173, 3.976, 19.113]]}, "structure_relaxed_in_r2scan": {"lattice_angstrom": [[6.152, 5.327, 0.0], [-7.689, 2.664, 0.0], [-2.371, 0.532, 35.273]], "species": ["Sc", "Sc", "Sc", "Pd", "Pd", "Pd", "Sc", "Sc", "Sc", "Si", "Pd", "Pd", "Si", "Si", "Si", "Si", "Si", "Si", "Si", "Si", "C", "C", "C", "C", "C", "C", "C", "Si", "Si", "Si", "Si", "Si", "Si", "Si", "C", "C", "C", "C", "C", "C", "C", "Si", "Si", "Si", "Si", "Si", "Si", "Si", "C", "C", "C", "C", "C", "C", "C", "Si", "Si", "Si", "Si", "Si", "Si", "Si", "C", "C", "C", "C", "C", "C", "C", "Si", "Si", "Si", "Si", "Si", "Si", "Si", "C", "C", "C", "C", "C", "C", "C", "Si", "Si", "Si", "Si", "Si", "Si", "Si", "C", "C", "C", "C", "C", "C", "C", "Si", "Si", "Si", "Si", "Si", "Si", "Si", "C", "C", "C", "C", "C", "C", "C", "Si", "Si", "Si", "Si", "Si", "Si", "Si", "C", "C", "C", "C", "C", "C", "C", "Sc", "Si", "Si", "Si", "Si", "Si", "Pd", "Si", "Pd", "Pd", "Si", "Sc", "Sc", "Sc", "Pd", "Pd", "Pd", "Sc", "Sc", "Sc", "Pd", "Pd", "Pd", "Sc", "Sc", "Sc", "Pd", "Pd", "Pd", "Sc", "Sc", "Sc", "Pd", "Pd", "Pd"], "cartesian_positions_angstrom": [[2.822, 6.016, -15.285], [1.278, 1.672, -15.079], [-1.782, 5.349, -15.117], [-1.341, 2.55, -14.675], [0.476, 7.14, -14.563], [2.984, 3.567, -14.112], [-3.548, 3.231, -13.204], [-1.291, 0.613, -12.733], [0.101, 3.76, -12.733], [-2.791, 5.776, -12.662], [2.039, 5.893, -12.576], [-6.195, 3.773, -12.366], [-0.577, 6.637, -12.561], [-1.558, 2.682, -10.538], [3.012, 5.338, -10.446], [1.57, 2.605, -10.425], [-4.612, 2.705, -10.413], [-3.059, 5.375, -10.367], [-1.458, 7.985, -10.334], [0.002, 5.439, -10.361], [-1.535, 0.887, -9.873], [0.012, 3.587, -9.899], [-3.057, 3.582, -9.79], [3.063, 3.564, -9.788], [1.535, 6.269, -9.709], [-6.129, 3.554, -9.647], [-1.539, 6.235, -9.668], [-1.536, 0.894, -7.918], [0.004, 3.572, -7.925], [-3.067, 3.563, -7.889], [3.071, 3.563, -7.886], [1.536, 6.239, -7.843], [-6.137, 3.559, -7.807], [-1.535, 6.229, -7.816], [-0.007, 1.798, -7.278], [-3.062, 1.788, -7.265], [-1.528, 4.44, -7.255], [1.534, 4.448, -7.264], [4.605, 4.459, -7.252], [-4.596, 4.457, -7.238], [0.003, 7.113, -7.202], [-0.006, 1.79, -5.363], [1.536, 4.442, -5.358], [-4.604, 4.45, -5.347], [4.609, 4.452, -5.353], [-3.067, 1.783, -5.358], [-1.532, 4.438, -5.354], [0.003, 7.108, -5.329], [-6.153, 3.564, -4.725], [3.076, 3.56, -4.723], [-3.072, 3.555, -4.723], [-1.542, 6.218, -4.723], [-1.534, 0.896, -4.725], [0.003, 3.558, -4.723], [1.545, 6.219, -4.723], [-6.152, 3.552, -2.832], [3.076, 3.552, -2.832], [-3.076, 3.552, -2.832], [-1.538, 6.215, -2.832], [-1.538, 0.888, -2.832], [0.0, 3.552, -2.832], [1.538, 6.215, -2.832], [-4.614, 2.664, -2.209], [-3.076, 5.327, -2.209], [-1.538, 2.664, -2.209], [0.0, 5.327, -2.209], [0.0, 0.0, -2.209], [1.538, 2.664, -2.209], [3.076, 5.327, -2.209], [-4.614, 2.664, -0.315], [-3.076, 5.327, -0.315], [-1.538, 2.664, -0.315], [0.0, 5.327, -0.315], [0.0, 0.0, -0.315], [1.538, 2.664, -0.315], [3.076, 5.327, -0.315], [-6.152, 3.552, 0.315], [3.076, 3.552, 0.315], [-3.076, 3.552, 0.315], [-1.538, 6.215, 0.315], [-1.538, 0.888, 0.315], [0.0, 3.552, 0.315], [1.538, 6.215, 0.315], [-6.152, 3.552, 2.203], [3.076, 3.552, 2.203], [-3.076, 3.552, 2.203], [-1.538, 6.215, 2.203], [-1.538, 0.888, 2.203], [0.0, 3.552, 2.203], [1.538, 6.215, 2.203], [0.0, 1.776, 2.826], [1.538, 4.44, 2.826], [-4.614, 4.44, 2.826], [4.614, 4.44, 2.826], [-3.076, 1.776, 2.826], [-1.538, 4.44, 2.826], [0.0, 7.103, 2.826], [0.005, 1.774, 4.724], [1.547, 4.428, 4.722], [-4.609, 4.446, 4.732], [4.606, 4.442, 4.732], [-3.076, 1.776, 4.72], [-1.536, 4.445, 4.722], [-0.006, 7.108, 4.71], [-6.147, 3.549, 5.346], [3.082, 3.552, 5.39], [-3.063, 3.552, 5.349], [-1.541, 6.224, 5.356], [-1.533, 0.898, 5.356], [-0.002, 3.552, 5.357], [1.522, 6.205, 5.308], [1.511, 6.202, 7.173], [-0.006, 3.544, 7.24], [-3.103, 3.549, 7.238], [-1.552, 6.22, 7.249], [-1.554, 0.872, 7.252], [-6.108, 3.519, 7.241], [3.077, 3.603, 7.328], [-4.598, 2.625, 7.833], [1.543, 2.651, 7.844], [3.046, 5.375, 7.86], [0.004, 0.01, 7.865], [-0.026, 5.326, 7.872], [-3.068, 5.316, 7.888], [-1.542, 2.658, 7.931], [-3.457, 1.571, 9.437], [1.333, 2.396, 9.677], [0.057, 0.361, 9.727], [-2.78, 5.063, 9.743], [-0.32, 5.311, 9.774], [-1.182, 3.04, 9.835], [-4.584, 5.224, 11.258], [-5.898, 3.109, 11.43], [-1.409, 1.304, 11.449], [1.074, 6.202, 11.471], [3.101, 4.872, 11.704], [-1.906, 6.699, 11.876], [0.535, 3.634, 12.129], [-3.18, 3.191, 12.395], [1.497, 1.503, 13.56], [2.991, 5.998, 13.734], [-1.464, 4.796, 13.803], [3.533, 3.165, 14.287], [0.475, 6.718, 14.294], [-1.001, 2.074, 14.492], [-3.61, 3.115, 15.299], [-2.062, 7.426, 15.246], [1.026, 3.989, 15.346], [3.022, 5.726, 16.36], [-1.577, 4.852, 16.391], [-6.158, 4.007, 16.293], [-4.185, 5.729, 17.324], [-1.021, 2.236, 17.289], [0.495, 6.587, 17.148], [-3.644, 3.104, 18.06], [-2.065, 7.529, 18.056], [0.966, 3.941, 18.261], [3.11, 5.78, 19.081], [-1.653, 4.862, 19.252], [-6.21, 3.981, 19.105]]}}], "notes_on_the_results": {"notes": ["in its cell the two crystals have mixed, so the interface isn't abrupt: the barrier there is that of the mixed layer found, and not of the contact's own crystal and face, and the interface energy includes the heat of that reaction, as far as this thin cell and short search let it go", "the search could add or remove atoms at the chemical potentials given, as if from a reservoir, and the interface energy includes what that gained; had the two crystals been their only source, with pure elements left over, the same cells would give 2.09 J/m², or less if those elements reacted in turn"]}, "run_times": ["structure search with the learned potential PET-MAD, 2 runs (160 to 188 atoms): 926 to 1,147 s each on 16 vCPUs (AMD EPYC).", "r²SCAN relaxation in our DFT code (160 atoms): 172 s on 16 vCPUs (AMD EPYC).", "r²SCAN single point in our DFT code (160 atoms): 730 s on 16 vCPUs (Intel Xeon)."]}